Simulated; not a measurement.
{"formula": "K3BAs2", "space_group": "C2/c", "property": "band gap", "method": {"name": "HSE06, without phonons or spin–orbit coupling, but for the values that name the coupling", "program": "dft", "known_error": "In our tests on 150 semiconductors to which it gave 1 to 4 eV, HSE06 missed the measured gap by 0.3 eV on average, and was up to about 1 eV too narrow in ionic ones."}, "notes": ["HSE06's band edges were sought on its k-mesh, at points where the ground state's bands lie at or near their edges, and where its own levels pointed to a narrower gap. So a place that symmetry doesn't fix is usually taken from those bands, and is only rough.", "Coordinates of k are in the reciprocal axes of the conventional cell."], "values": {"band_gap_eV": 2.11, "gap_type": "indirect", "valence_top_at": "zone-boundary point k = (0, 1, 0)", "conduction_bottom_at": "Γ", "least_direct_gap_eV": 2.39, "least_direct_gap_at": "near k = (0.57, 0, −0.48)", "band_gap_with_spin_orbit_eV": 2.06}, "structure": {"cell": {"a": 9.483, "b": 8.987, "c": 9.194, "beta": 111.88}, "sites": [["K", "4e", 0, 0.1475, 0.25], ["K", "8f", 0.2025, 0.4467, 0.982], ["B", "4e", 0, 0.7838, 0.25], ["As", "8f", 0.1324, 0.2214, 0.6424]], "relaxed_in": "r²SCAN+rVV10", "starting_structure": "a calculated one from the Materials Project"}, "ground_state": {"method": "r²SCAN+rVV10", "program": "dft", "energy_above_hull_meV_per_atom": 0, "band_gap_eV": 1.82, "magnetic_order": "none"}, "notes_on_the_results": {"notes": ["The gap with spin–orbit coupling is HSE06's, less the 0.05 eV that the coupling takes from the gap in r²SCAN on this structure."]}, "run_times": {"this_property": ["HSE06 single point with band energies (12 atoms, 45 k-points, bands at 6 k-points): 35 s on 16 vCPUs (AMD EPYC).", "r²SCAN single point, 2 runs (12 atoms): 8 s (32 k-points) and 21 s (128 k-points) on 4 vCPUs (AMD EPYC).", "r²SCAN single point with band energies (12 atoms, 32 k-points, bands at 72 k-points): 10 s on 16 vCPUs (AMD EPYC).", "r²SCAN single point with band energies, 2 runs (12 atoms, 32 k-points): 11 s (bands at 15 k-points) and 15 s (bands at 21 k-points) on 4 vCPUs (AMD EPYC).", "r²SCAN+SOC single point with band energies (12 atoms, 32 k-points, with a search for the band edges over many further k-points): 22 s on 16 vCPUs (AMD EPYC).", "Together these used 22 vCPU-minutes.", "Of these, the runs added for a study of the band edges with spin–orbit coupling (methods run: r²SCAN, r²SCAN+SOC) used 12 vCPU-minutes.", "A calculation may also rest on runs that weren't added for it."]}}